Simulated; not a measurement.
{"formula": "GdYCF2", "space_group": "P3m1", "property": "relaxed structure and formation energy", "method": {"name": "r²SCAN", "program": "dft", "known_error": "On oxides and halides in our tests, it missed measured formation enthalpies by 0.07 eV per atom and volumes by 1% on average. Its competing phases and elements may have used any of our builds. Put on one zero, their energies agreed within 0.13 meV per atom in nine of ten, but about one magnetic run in fifty ended in another state."}, "notes": ["A learned potential took the relaxation's first steps, and DFT finished it. No distortion of lower symmetry was looked for, except any that an order of spins or orbitals brings, so the crystal may be unstable against one.", "The hull is built from a list of measured and predicted phases of these elements, in the same method. Most of those were relaxed by a learned potential and then loosely by DFT, which in a few left the potential's cell as it was.", "In our tests the cohesive energies of 22 transition metals missed by 0.4 eV per atom on average, and a compound carries its elements' errors in proportion.", "A label such as F1 counts that element's sites, in the structure's order.", "Our list of phases has no other structure of this formula, so none was compared.", "Its gap is called direct or indirect in the zone of the magnetic cell, which is twice as large as the crystal's primitive cell and folds its bands.", "The gap in r²SCAN is typically 20 to 30% too narrow, by our tests.", "r²SCAN can choose the wrong magnetic order, or give one to a crystal that really has none."], "structure": {"cell": {"a": 3.693, "c": 6.382}, "sites": [["Gd", "1a", 0, 0, 0], ["Y", "1b", "1/3", "2/3", 0.4287], ["C", "1c", "2/3", "1/3", 0.213], ["F", "1a", 0, 0, 0.5916], ["F", "1b", "1/3", "2/3", 0.8167]], "relaxed_in": "r²SCAN", "before_relaxation": {"source": "a calculated one from the Open Quantum Materials Database", "space_group": "P3m1", "cell": {"a": 3.662, "c": 6.382}, "sites": [["Gd", "1a", 0, 0, 0], ["Y", "1b", "1/3", "2/3", 0.4269], ["C", "1c", "2/3", "1/3", 0.2152], ["F", "1a", 0, 0, 0.5983], ["F", "1b", "1/3", "2/3", 0.8241]]}}, "values": {"formation_energy_eV_per_atom": -2.645, "energy_above_hull_meV_per_atom": 1, "cohesive_energy_eV_per_atom": 6.15, "band_gap_eV": 1.4, "gap_is_direct": false, "least_direct_gap_eV": 1.43, "density_g_per_cm3": 6.52, "volume_Å3_per_atom": 15.08, "magnetic_order": "antiferromagnetic", "kind_of_order_is_decided_in_this_method": true, "net_moment_μB_per_formula_unit": 0.0, "dimensions_of_bonding": 3, "is_polar": true, "nearest_neighbours_Å": {"Y–F": 2.37, "Gd–F": 2.43, "Gd–C": 2.53}, "neighbours": {"Gd": "4 F (3 at 2.43 and 1 at 2.61 Å) and 3 C at 2.53 Å", "Y": "4 F (3 at 2.37 and 1 at 2.48 Å) and 3 C at 2.54 Å", "C": "3 Gd at 2.53 Å and 3 Y at 2.54 Å", "F1": "3 Y at 2.37 Å and 1 Gd at 2.61 Å", "F2": "3 Gd at 2.43 Å and 1 Y at 2.48 Å"}, "shortest_distances_of_other_pairs_Å": {"Gd–Y": 3.47, "Gd–Gd": 3.69, "Y–Y": 3.69}, "lowest_mixture_of_other_formulas": [{"formula": "Gd2CF2", "space_group": "P-3m1", "share_of_atoms": 0.5, "formation_energy_eV_per_atom": -2.588, "structure_is_from": "the Materials Project"}, {"formula": "Y2CF2", "space_group": "P-3m1", "share_of_atoms": 0.5, "formation_energy_eV_per_atom": -2.704, "structure_is_by_analogy": true}], "energy_above_that_mixture_meV_per_atom": 1}, "notes_on_the_results": {"notes": ["Through its 3 C and 4 F, Gd shares edges with 6 Gd and 6 Y, and corners with 3 Y. Through its 3 C and 4 F, Y shares edges with 6 Gd and 6 Y, and corners with 3 Gd.", "The formation energy is relative to ferromagnetic hcp Gd, hcp Y (ferromagnetic in r²SCAN, unlike the real metal; the moments lower that metal by about 40 meV per Y atom), graphite and F₂ molecules."]}, "run_times": {"relaxation_and_ground_state": ["The learned potential PET-OMat, first guess at the structure, which DFT may not use (5 atoms): 13 s on 4 vCPUs (AMD EPYC).", "r²SCAN single point, 12 runs (spin-polarised): from 5 s (5 atoms, 144 k-points, light settings) to 48 s (20 atoms, 36 k-points, light settings) on 4 vCPUs (Intel Xeon), summing to 2.6 min.", "r²SCAN single point, 2 runs (spin-polarised): 14 s (10 atoms, 288 k-points) and 30 s (20 atoms, 48 k-points, light settings) on 16 vCPUs (Intel Xeon).", "r²SCAN relaxation (5 atoms, 196 k-points, spin-polarised, 6 steps): 18 s on 4 vCPUs (Intel Xeon).", "r²SCAN single point with band energies, 2 runs (10 atoms, 288 k-points, spin-polarised): 22 s (bands at 140 k-points) and 25 s (bands at 38 k-points) on 16 vCPUs (Intel Xeon).", "Together these used 37 vCPU-minutes."]}}